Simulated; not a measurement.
{"formula": "MnIn2GeO6", "space_group": "R3", "property": "magnetic ground state among collinear orders", "method": {"name": "r²SCAN+U (U = 1.7 eV on Mn)", "program": "dft", "known_error": "On oxides and halides with a U in our tests, it told rightly whether a magnet has a net moment or is an antiferromagnet in 158 of 184, missed measured ordered moments by 0.3 μB on average, and gave an order to 10 of 11 that really have none. Its competing phases and elements may have used any of our builds. Put on one zero, their energies agreed within 0.13 meV per atom in nine of ten, but about one magnetic run in fifty ended in another state."}, "notes": ["The moments are spins alone, and a site's is that within a sphere whose radius is about 0.4 of its atom's shortest bond.", "A label such as O1 counts that element's sites, in the structure's order.", "In our tests on oxides of divalent Mn or Ni, the gap in r²SCAN with a U was mostly too narrow, by up to 1.8 eV."], "caution": "Some of these results are doubtful; see the notes after them.", "structure": {"cell": {"a": 5.315, "c": 14.107}, "sites": [["Mn", "3a", 0, 0, 0], ["In", "3a", 0, 0, 0.2184], ["In", "3a", 0, 0, 0.7261], ["Ge", "3a", 0, 0, 0.5157], ["O", "9b", 0.0096, 0.7248, 0.6057], ["O", "9b", 0.0446, 0.3425, 0.1154]], "relaxed_in": "r²SCAN+U (U = 1.7 eV on Mn)", "starting_structure": "a calculated one from the Alexandria database"}, "values": {"magnetic_order": "antiferromagnetic", "kind_of_order_is_decided_in_this_method": true, "net_moment_μB_per_formula_unit": 0.0, "site_moments_μB": {"Mn": [4.15, -4.15], "O1": [0.03, -0.03]}, "list_of_orders": [{"order": "the ground state's order (spins opposed in 2/3 of the Mn–Mn pairs at 5.32 Å and 2/3 at 5.62 Å)", "energy_meV_per_magnetic_atom": -2.1}, {"order": "spins opposed in none of the Mn–Mn pairs at 5.32 Å and all at 5.62 Å", "energy_meV_per_magnetic_atom": -1.6}, {"order": "spins opposed in 2/3 of the Mn–Mn pairs at 5.32 Å and 1/3 at 5.62 Å", "energy_meV_per_magnetic_atom": -1.4}, {"order": "parallel spins", "energy_meV_per_magnetic_atom": 0}]}, "ground_state": {"method": "r²SCAN+U", "program": "dft", "energy_above_hull_meV_per_atom": 37}, "notes_on_the_results": {"notes": ["By their coarse meshes of k-points, the list's energies can be several meV off.", "Spins are opposed in 2/3 of the Mn–Mn pairs at 5.32 Å and in 2/3 at 5.62 Å. The spins form alternating (012) layers, 3.9 Å apart.", "This is the lowest state found from four collinear starts. The list's distances and energies, per Mn, are from rougher runs with fewer k-points, on the structure relaxed from parallel spins. With the full k-points, and relaxed only where that promised a gain, this state lies 2.1 meV per Mn below parallel spins. Relaxing this order promised next to no gain, so its structure is the one to which the parallel start relaxed."]}}